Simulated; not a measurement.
{"formula": "LiBC4O8", "space_group": "Pnma", "property": "electric field gradients and quadrupole couplings", "method": {"name": "r²SCAN", "program": "dft", "known_error": "In our tests on 74 crystals, 83 quadrupole couplings of various elements lay typically 10% from the measured ones, and within 25% four times in five, though small ones can be far off."}, "notes": ["The gradients are for atoms at rest. Vzz is the tensor's principal value of largest size. A coupling is the size of eQVzz/h, for the isotope's tabulated quadrupole moment Q (Stone, IAEA, INDC(NDS)-0833, 2021). A site's number counts its element's sites in the structure's order.", "The remaining notes are on the crystal's structure and ground state.", "The gap in r²SCAN is typically 20 to 30% too narrow, by our tests."], "caution": "Some of these results are doubtful; see the notes after them.", "structure": {"cell": {"a": 6.428, "b": 7.476, "c": 13.188}, "sites": [["Li", "4c", 0.0213, 0.25, 0.1817], ["B", "4c", 0.0927, 0.25, 0.5414], ["C", "4c", 0.2607, 0.25, 0.0178], ["C", "4c", 0.4117, 0.25, 0.1069], ["C", "8d", 0.1477, 0.6466, 0.1446], ["O", "4c", 0.0732, 0.25, 0.0276], ["O", "4c", 0.1013, 0.25, 0.428], ["O", "4c", 0.3557, 0.25, 0.1948], ["O", "4c", 0.368, 0.25, 0.934], ["O", "8d", 0.0311, 0.5485, 0.1891], ["O", "8d", 0.1985, 0.0949, 0.584]], "relaxed_in": "r²SCAN", "starting_structure": "a measured one from the Crystallography Open Database"}, "values": {"sites": {"Li": {"Vzz_1e21_V_per_m2": 0.142, "asymmetry": 0.88, "isotope": "7Li", "quadrupole_coupling_size_MHz": 0.137, "highest_NQR_line_MHz": 0.077}, "B": {"Vzz_1e21_V_per_m2": -0.52, "asymmetry": 0.78, "Vzz_axis": "at 53° to its shortest bond (to O)", "isotope": "11B", "quadrupole_coupling_size_MHz": 0.506, "highest_NQR_line_MHz": 0.277}, "C1": {"Vzz_1e21_V_per_m2": 3.58, "asymmetry": 0.7}, "C2": {"Vzz_1e21_V_per_m2": 3.73, "asymmetry": 0.72}, "C3": {"Vzz_1e21_V_per_m2": 3.32, "asymmetry": 0.97}, "O1": {"Vzz_1e21_V_per_m2": -13.2, "asymmetry": 0.16, "isotope": "17O", "quadrupole_coupling_size_MHz": 8.2, "highest_NQR_line_MHz": 2.45}, "O2": {"Vzz_1e21_V_per_m2": 11.0, "asymmetry": 0.11, "isotope": "17O", "quadrupole_coupling_size_MHz": 6.81, "highest_NQR_line_MHz": 2.04}, "O3": {"Vzz_1e21_V_per_m2": -12.8, "asymmetry": 0.31, "isotope": "17O", "quadrupole_coupling_size_MHz": 7.9, "highest_NQR_line_MHz": 2.33}, "O4": {"Vzz_1e21_V_per_m2": 11.2, "asymmetry": 0.16, "isotope": "17O", "quadrupole_coupling_size_MHz": 6.95, "highest_NQR_line_MHz": 2.07}, "O5": {"Vzz_1e21_V_per_m2": -14.6, "asymmetry": 0.04, "isotope": "17O", "quadrupole_coupling_size_MHz": 9.02, "highest_NQR_line_MHz": 2.7}, "O6": {"Vzz_1e21_V_per_m2": 11.7, "asymmetry": 0.07, "isotope": "17O", "quadrupole_coupling_size_MHz": 7.26, "highest_NQR_line_MHz": 2.17}}}, "ground_state": {"method": "r²SCAN", "program": "dft", "energy_above_hull_meV_per_atom": 115, "magnetic_order": "none"}, "notes_on_the_results": {"notes": ["By Löwdin's projections, B's p orbital along the axis of Vzz holds 0.56 electrons, and the two across it 0.56 each on average. These counts move charge from anions to cations, so they compare only between sites with like neighbours, and to about 0.03 electron. In our tests an imbalance of under 0.2 electron followed the gradient poorly.", "Where the asymmetry is near 1, Vzz's sign and axis say little."]}, "run_times": {"this_property": ["r²SCAN single point with electric field gradients (56 atoms, 64 k-points): 18 s on 16 vCPUs (AMD EPYC).", "r²SCAN single point (56 atoms, 64 k-points): 28 s on 16 vCPUs (AMD EPYC).", "Together these used 12 vCPU-minutes."]}}